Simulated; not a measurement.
{"conductor": "NiSi (MnP type)", "space_group": "Pnma", "boundary": "(101) twin boundary", "disorientation_deg": 85, "guest": "Ti in place of Si", "series": ["The resistance that guests add to the (101) twin boundary of NiSi (MnP type)", "The resistance that Ti adds to conductors' grain boundaries"], "method": "Landauer transmission at zero bias between two semi-infinite perfect crystals, from plane-wave PAW DFT in our DFT code, in r²SCAN, PBEsol and LAK (the meta-GGA of Lebeda, Aschebrock and Kümmel), all on one structure. The junction's potential comes from a slab of 212 atoms, with about 15 Å or more of each crystal, k-points that span 38 Å or more, a Gaussian smearing of 0.1 eV and no search for lower electronic states. Each crystal's potential comes from a bulk run of its own. The plane waves fade out smoothly around 480 eV in r²SCAN, 360 eV in PBEsol and 570 eV in LAK. The conductance per area, G, is averaged over the electrons' energies at 300 K, with the atoms at rest, and is summed over 440 inequivalent k-points in r²SCAN, which the program refined. With G₁ and G₂ the perfect crystals' ballistic conductances, the specific resistance is 1/G − (1/G₁ + 1/G₂)/2, a formula that takes the arriving electrons' directions to be randomised. 1 fΩ m² is 10⁻¹⁵ Ω m². Those sizes and methods are of the cell with 1.98 guests per nm². The clean boundary has the same cutoffs, in its own repeat.", "structure_found_by": "The clean boundary is flat, ordered and at 0 K. 978 trials on interatomic potentials, ranked by the learned potential PET-MAD, proposed its forms, at the crystal's own composition. r²SCAN relaxed the best in a periodic bicrystal, whose boundaries are about 13 Å apart, and this is the lowest that ended soundly, or the simplest that ties with it. It was then set between two perfect crystals at r²SCAN's lattice, which were held at the offset of that bicrystal's grains, and r²SCAN relaxed the 20 Å between them again, in a slab with about 7 Å or more of each. At 0.99 guests per nm², a learned potential proposed the guest's sites, r²SCAN relaxed 7 of them, and the lowest sound one was taken. Each denser cell starts from that site in a smaller repeat, with no new search, so it needn't be the lowest form at its coverage, and whether it would form wasn't calculated. Every cell was relaxed as a bicrystal with guests at one of its two boundaries, whose grains could part and slide, and then between perfect crystals as the clean one was. The guests are an ordered array, and not a random one. The dilute guest had no moment over 0.1 μB, so no cell has spin.", "tests": "On 15 ordered grain boundaries in 11 conductors, 25 Å of each crystal in the slab changed the resistance by at most 0.5%. Relaxing a region about 10 Å thicker around each of those boundaries changed its resistance by at most 2%. As a second code, SIESTA with TBtrans repeated 200 of our smaller ordered boundaries in PBEsol, on the same structures and by the same formula. Of those, 95 had a guest, and 183 were drawn at random. It gave no result on 2 more. Our DFT code's whole resistance differed from SIESTA's by a median 1.3%, and by at most 20%. In seven null tests, in which the guest was the host's own atom in a shaken supercell, the resistance came within 1.5% of the clean boundary's, and our margin for a real change is twice that. Without the refined run, what the guests add in the main method moved by a median 0.2% of the clean boundary's resistance, and by at most 3%, in 51 cells of 19 cases. A null test at copper's coherent twin was then 3.6% off, so without that run the margin is 7% at a boundary that reflects under a tenth.", "lab_check": "We found no usable measurement of what a known amount of an impurity adds to a boundary's resistance. On elemental metals' clean boundaries this method missed its lab check, as in earlier studies, since real polycrystals resisted up to several times as much.", "doubts": ["Some of these results are doubtful; see the notes after them."], "the_dilute_site": {"about": "In r²SCAN, PBEsol and RPBE, on r²SCAN's structures, scaled to each method's lattice, at a fixed length and at 0 K. A negative energy favours the boundary over the guest's lowest such site in the bulk. In 20 tests, twice the area moved such an energy by about 0.04 eV on average (3 to 6% of the mean size), and by 0.2 eV at most. The lab check above isn't of these energies.", "sort": "in place of Si", "distance_from_the_boundary's_plane_A": 0.32, "segregation_energy_eV": {"r²SCAN": -1.03, "PBEsol": -0.96, "RPBE": -0.91}}, "by_coverage": [{"guests_per_nm2": 0.99, "guests'_spacing_along_their_rows_and_between_those_A": [10.1, 10.0], "doubts": ["Some of these results are doubtful; see the notes after them."], "results": {"r²SCAN": {"specific_resistance_fOhm_m2": 2.12, "conductance_per_fOhm_m2": 0.2688, "perfect_crystal's_ballistic_conductance_per_fOhm_m2": 0.624, "percent_of_channels_reflected": 56.9, "program's_estimate_of_the_k_sum's_error_in_the_conductance_percent": 0.8}, "PBEsol": {"specific_resistance_fOhm_m2": 2.02, "conductance_per_fOhm_m2": 0.2773, "perfect_crystal's_ballistic_conductance_per_fOhm_m2": 0.632, "percent_of_channels_reflected": 56.1, "program's_estimate_of_the_k_sum's_error_in_the_conductance_percent": 0.9}, "LAK": {"specific_resistance_fOhm_m2": 2.23, "conductance_per_fOhm_m2": 0.26, "perfect_crystal's_ballistic_conductance_per_fOhm_m2": 0.618, "percent_of_channels_reflected": 57.9, "program's_estimate_of_the_k_sum's_error_in_the_conductance_percent": 0.8}}, "clean_boundary's_specific_resistance_fOhm_m2": {"r²SCAN": 1.67, "PBEsol": 1.61, "LAK": 1.75}, "added_resistance_fOhm_m2": {"r²SCAN": 0.44, "PBEsol": 0.42, "LAK": 0.48}, "added_as_percent_of_the_clean": {"r²SCAN": 26, "PBEsol": 26, "LAK": 27}, "agreement": "All 3 methods with a value have it raise the resistance, by 26% to 27%.", "in_r²SCAN": {"guest's_neighbours_within_1.25_times_its_shortest_bonds_A": {"Ni": [2.41, 2.47, 2.47, 2.47, 2.47, 3.01], "Si": [2.77, 2.77, 2.95, 3.05, 3.05]}, "widening_over_the_clean_boundary_A": 0.03, "grains'_slide_from_the_start_A": 0.01, "largest_change_in_a_distance_under_3.5_A_from_the_start_A": 0.01, "guest's_Bader_charge_e": 1.48}, "notes_on_the_results": {"doubts": ["In r²SCAN and PBEsol and LAK this cell or the clean one lacks the second, refined self-consistent run, so their difference is less sure."]}}, {"guests_per_nm2": 1.98, "guests'_spacing_along_their_rows_and_between_those_A": [6.7, 7.6], "doubts": ["Some of these results are doubtful; see the notes after them."], "results": {"r²SCAN": {"specific_resistance_fOhm_m2": 2.13, "conductance_per_fOhm_m2": 0.2684, "perfect_crystal's_ballistic_conductance_per_fOhm_m2": 0.625, "percent_of_channels_reflected": 57.1, "program's_estimate_of_the_k_sum's_error_in_the_conductance_percent": 0.8}, "PBEsol": {"specific_resistance_fOhm_m2": 2.07, "conductance_per_fOhm_m2": 0.2739, "perfect_crystal's_ballistic_conductance_per_fOhm_m2": 0.632, "percent_of_channels_reflected": 56.7, "program's_estimate_of_the_k_sum's_error_in_the_conductance_percent": 0.8}, "LAK": {"specific_resistance_fOhm_m2": 2.2, "conductance_per_fOhm_m2": 0.262, "perfect_crystal's_ballistic_conductance_per_fOhm_m2": 0.619, "percent_of_channels_reflected": 57.7, "program's_estimate_of_the_k_sum's_error_in_the_conductance_percent": 0.7}}, "clean_boundary's_specific_resistance_fOhm_m2": {"r²SCAN": 1.67, "PBEsol": 1.61, "LAK": 1.75}, "added_resistance_fOhm_m2": {"r²SCAN": 0.45, "PBEsol": 0.46, "LAK": 0.45}, "added_as_percent_of_the_clean": {"r²SCAN": 27, "PBEsol": 29, "LAK": 26}, "agreement": "All 3 methods with a value have it raise the resistance, by 26% to 29%.", "in_r²SCAN": {"guest's_neighbours_within_1.25_times_its_shortest_bonds_A": {"Ni": [2.41, 2.48, 2.48, 2.49, 2.49], "Si": [2.78, 2.78, 2.93]}, "widening_over_the_clean_boundary_A": 0.06, "grains'_slide_from_the_start_A": 0.0, "largest_change_in_a_distance_under_3.5_A_from_the_start_A": 0.33, "guest's_Bader_charge_e": 1.48}, "notes_on_the_results": {"doubts": ["In r²SCAN and PBEsol and LAK this cell or the clean one lacks the second, refined self-consistent run, so their difference is less sure."]}}], "the_boundary": {"about": "In r²SCAN, for the clean boundary in the periodic bicrystal. A bond joins unlike atoms within 2.94 Å. An atom is disturbed if its neighbours lie, as a root mean square, over a tenth of the shortest bond from their places in either grain.", "lattice_constants_A": [5.111, 3.345, 5.569], "energy_J_m2": 0.573, "excess_volume_A3_per_A2": 0.15, "repeat's_area_A2": 50.6, "the_boundary's_plane_is": "a glide plane", "disturbed_atoms_per_nm2": 39.6, "net_bonds_missing_per_nm2": 7.9, "shortest_distances_A": {"bicrystal": {"Ni–Ni": 2.54, "Ni–Si": 2.23, "Si–Si": 2.62}, "bulk": {"Ni–Ni": 2.64, "Ni–Si": 2.26, "Si–Si": 2.65}}}, "structure_at_1.98_guests_per_nm2": {"guest's_place_among_the_atoms_between_counted_from_0": 38, "repeat_in_the_plane_A": [[6.6893, 0.0, 0.0], [0.0, 7.5588, 0.0]], "lower_crystal": {"fills_the_heights_below_A": 3.572, "vectors_A": [[3.3447, 0.0, 0.0], [0.0, 7.5588, 0.0], [0.0, -3.4559, 3.7655]], "atoms_A": [["Ni", -0.837, 4.371, 5.522], ["Ni", 0.835, 0.645, 5.464], ["Ni", 0.835, -0.581, 7.807], ["Ni", -0.837, 3.145, 7.865], ["Si", -0.837, 1.296, 3.886], ["Si", 0.835, 2.855, 6.305], ["Si", 0.835, 2.494, 9.443], ["Si", -0.837, 0.935, 7.024]]}, "atoms_between_A": [["Si", 5.853, 1.296, 3.886], ["Si", 2.507, 1.296, 3.887], ["Ni", 0.835, 2.871, 4.051], ["Ni", 4.18, 2.874, 4.045], ["Ni", 5.848, 6.602, 4.1], ["Ni", 2.512, 6.602, 4.1], ["Ni", 0.835, 0.648, 5.473], ["Ni", 4.18, 0.646, 5.467], ["Ni", 5.847, 4.369, 5.522], ["Ni", 2.513, 4.369, 5.522], ["Si", 0.835, 5.944, 5.654], ["Si", 4.18, 5.957, 5.695], ["Si", 0.835, 2.862, 6.32], ["Si", 4.18, 2.857, 6.312], ["Si", 5.841, 0.937, 7.037], ["Si", 2.519, 0.937, 7.037], ["Si", 5.845, 5.394, 7.652], ["Si", 2.514, 5.394, 7.652], ["Ni", 0.835, 6.981, 7.761], ["Ni", 4.18, 6.972, 7.839], ["Ni", 5.845, 3.138, 7.877], ["Ni", 2.515, 3.138, 7.877], ["Ni", 0.835, 4.764, 9.181], ["Ni", 4.18, 4.774, 9.227], ["Ni", 5.812, 0.943, 9.293], ["Ni", 2.547, 0.943, 9.293], ["Si", 0.835, 2.468, 9.45], ["Si", 4.18, 2.534, 9.524], ["Si", 0.835, 6.968, 9.97], ["Si", 4.18, 6.993, 10.169], ["Si", 5.858, 5.075, 10.8], ["Si", 2.501, 5.075, 10.8], ["Ni", 0.835, 3.526, 11.419], ["Si", 5.861, 1.986, 11.534], ["Si", 2.498, 1.986, 11.534], ["Ni", 4.18, 3.61, 11.573], ["Ni", 2.365, 7.265, 11.576], ["Ni", 5.994, 7.265, 11.576], ["Ti", 4.18, 6.355, 13.024], ["Ni", 2.17, 4.904, 13.038], ["Ni", 6.189, 4.904, 13.038], ["Si", 0.835, 6.799, 13.198], ["Si", 4.179, 2.474, 13.546], ["Si", 0.835, 3.007, 13.638], ["Ni", 6.052, 1.131, 13.72], ["Ni", 2.307, 1.131, 13.72], ["Ni", 5.726, 3.414, 15.069], ["Ni", 2.633, 3.414, 15.069], ["Si", 2.518, 5.752, 15.172], ["Si", 5.841, 5.752, 15.172], ["Ni", 4.179, 7.355, 15.213], ["Ni", 0.835, 7.345, 15.33], ["Si", 2.515, 1.275, 15.971], ["Si", 5.844, 1.275, 15.971], ["Si", 0.835, 3.201, 16.564], ["Si", 4.179, 3.173, 16.686], ["Si", 4.179, 6.263, 17.238], ["Si", 0.835, 6.263, 17.26], ["Ni", 5.862, 4.702, 17.387], ["Ni", 2.496, 4.702, 17.387], ["Ni", 0.835, 1.0, 17.526], ["Ni", 4.179, 0.966, 17.531], ["Ni", 2.506, 6.916, 18.838], ["Ni", 5.853, 6.916, 18.838], ["Ni", 0.835, 3.199, 18.879], ["Ni", 4.179, 3.194, 18.919], ["Si", 2.504, 1.616, 19.074], ["Si", 5.855, 1.616, 19.074], ["Si", 2.506, 4.71, 19.66], ["Si", 5.853, 4.71, 19.66], ["Si", 4.179, 6.635, 20.395], ["Si", 0.834, 6.639, 20.397], ["Si", 4.179, 2.168, 21.044], ["Si", 0.834, 2.175, 21.032], ["Ni", 2.505, 0.591, 21.194], ["Ni", 5.853, 0.591, 21.194], ["Ni", 4.179, 4.424, 21.236], ["Ni", 0.834, 4.428, 21.233], ["Ni", 2.506, 2.823, 22.612], ["Ni", 5.852, 2.823, 22.612], ["Ni", 4.179, 6.649, 22.662], ["Ni", 0.834, 6.649, 22.663], ["Si", 2.507, 5.075, 22.823], ["Si", 5.851, 5.075, 22.823]], "upper_crystal": {"fills_the_heights_above_A": 23.14, "vectors_A": [[-3.3447, 0.0, 0.0], [0.0, -7.5588, 0.0], [0.0, 3.4559, 3.7655]], "atoms_A": [["Ni", 4.179, 3.198, 18.905], ["Ni", 2.507, 6.924, 18.848], ["Ni", 2.507, 8.151, 21.19], ["Ni", 4.179, 4.425, 21.248], ["Si", 4.179, 6.274, 17.27], ["Si", 2.507, 4.715, 19.689], ["Si", 2.507, 5.075, 22.826], ["Si", 4.179, 6.635, 20.407]]}}, "notes_on_the_results": {"doubts": ["Few or none of the search's random starts led straight to this form, so a lower one may well exist."]}, "run_times": ["r²SCAN relaxation between two leads, in our DFT code (148 atoms): 13 s on one H200.", "r²SCAN relaxation of a bicrystal and its third vector, in our DFT code, 4 runs (112 to 224 atoms): 32 to 173 s each on 32 vCPUs (AMD EPYC, Intel Xeon).", "r²SCAN relaxation between two leads, in our DFT code, 2 runs (148 to 296 atoms): 257 to 480 s each on 32 vCPUs (AMD EPYC, AMD EPYC 9755).", "r²SCAN transmission in our DFT code (424 atoms): 599 s on one H100.", "PBEsol transmission in our DFT code (424 atoms): 445 s on one H100.", "LAK transmission in our DFT code (424 atoms): 799 s on one H100.", "r²SCAN transmission in our DFT code, 2 runs (212 atoms): 3,014 to 6,514 s each on 32 vCPUs (Intel Xeon).", "PBEsol transmission in our DFT code, 2 runs (212 atoms): 2,354 to 3,132 s each on 32 vCPUs (AMD EPYC 9755).", "LAK transmission in our DFT code, 2 runs (212 atoms): 3,571 to 4,368 s each on 32 vCPUs (AMD EPYC, AMD EPYC 9755)."]}